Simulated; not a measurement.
{"fragment": "AlClF2", "formula": "AlClF2", "face": "CoAl(110)", "about": "Part of a network of reactions for the thermal atomic layer deposition of CoAl on itself. The slab was cut from the crystal at rev-vdW-DF2's lattice (a = 2.839 Å), and is 6.2 Å thick, with its lowest 50% of atoms held and Al and Co outermost. It's the face that NiAl and RhAl have lowest in rev-vdW-DF2, and its surface energy is 5% above that of CoAl's own lowest, (210), at the middle of the film's range of chemical potentials. In rev-vdW-DF2's tests of this slab with Cl, CO and an adatom, a finer k-mesh than the energies' moved an energy of adsorption by up to 0.02 eV (0.8%), a wider cell (where the site was the same) by 0.006 eV (0.3%), and more held layers by 0.04 eV (1.9%), where the percentages are of those energies' mean size. The clean slab has no moment in rev-vdW-DF2, but r²SCAN+rVV10 has a magnetic state that is 41 meV an atom lower, which isn't used.", "method": "Plane-wave PAW DFT. rev-vdW-DF2 made the structures and vibrations, from starts that learned potentials proposed, and r²SCAN+rVV10, optB88-vdW and RPBE are single points on those structures. optB88-vdW is close kin to rev-vdW-DF2, so their agreement shows little, and RPBE has no dispersion, so it binds large fragments too weakly. A star marks what is adsorbed. Each fragment is alone in its cell on a clean face, where a film that grows is crowded and rough. Energies are electronic, with no zero-point energy unless they say so. The slab is Al32Co32, with its lowest 32 atoms held, in a cell of 0.91 nm² by 22.5 Å, with a dipole correction. Its k-mesh is 2×2 shifted for structures and 3×3 shifted for energies, which are extrapolated from a Gaussian smearing of 0.2 eV. Each energy had a search for lower electronic states. rev-vdW-DF2's also tested for a magnet, and the other methods have spin only where it found one. Free molecules and solids were relaxed in rev-vdW-DF2 too, in cells and meshes of their own, and each method has one cutoff for them and the slab. Atoms count as bonded within 1.22 times the sum of their covalent radii plus 0.1 Å, and hollows of different stacking aren't told apart. Wavenumbers are with the slab held still, so by the reduced mass the stretch of a bond to one of its atoms is too low, by up to about half where that atom is much the lighter.", "search": "The learned potential PET-MAD relaxed 112 starts, which were made by docking it at random sites. It then tried 64 changes to the lowest. Another learned potential relaxed 144 more starts. DFT relaxed 5 of the proposed structures.", "known_errors": ["Against 9 binding energies of H, O and small molecules on Ru, Rh and Ir, derived from measurements, the mean absolute error was 0.33 eV (29% of the mean size) in rev-vdW-DF2, 0.49 (43%) in r²SCAN+rVV10, 0.33 (29%) in optB88-vdW and 0.29 (25%) in RPBE. In rev-vdW-DF2, all of them were too strong. RPBE's error is mostly that of NH₃ and two alkanes, which it binds too weakly or not at all. In rev-vdW-DF2, 7 differences between them of over 0.2 eV (0.61 on average) were 25% off, and 100% had the right sign. So rev-vdW-DF2 missed our pass mark (0.2 eV and 25%, with differences under 50% off and 85% right in sign). Trends between faces are barely tested. No measured case had a halogen, a precursor or a large ligand, or was on Mo or a compound.", "In all 26 whole reactions that were checked against tabulated enthalpies (of metal halides, carbonyls and RuO₄), all four methods put the way from the gaseous precursor to the film too far uphill, by a mean 1.6 to 1.9 eV a molecule (47% to 57% of the mean size). Their spread doesn't show this error, and how it's shared among the steps is unknown.", "A random 75 early fragments were searched again, about three times as hard and from another seed. In rev-vdW-DF2 that found a state over 0.1 eV lower (3% of a mean formation energy) in 6 of them, by at most 0.8 eV. The larger ones among them had had about 50 to 65 starts on PET-MAD, where later ones have 112."], "first_starts_that_became_something_else_on_PET-MAD": {"AlF2* + Cl*": 15, "AlClF* + F*": 1}, "adsorption_energy_eV": {"reaction": "AlClF2(g) → AlClF2*", "rev-vdW-DF2": -2.01, "r²SCAN+rVV10": -2.27, "optB88-vdW": -2.01, "RPBE": -1.17, "range": "1.10 eV, 59% of their mean size (0.26 eV without RPBE)", "signs": "agree"}, "formation_energy_eV": {"reaction": "Al(solid) + HCl(g) + 2 HF(g) → AlClF2* + 1.5 H2(g)", "rev-vdW-DF2": -5.5, "r²SCAN+rVV10": -5.85, "optB88-vdW": -5.82, "RPBE": -4.48, "range": "1.37 eV, 25% of their mean size (0.35 eV without RPBE)", "signs": "agree"}, "desorption": {"about": "Whole, by detailed balance with an ideal gas, assuming that every collision sticks with no barrier, on 15 sites a nm². It may react sooner. The adsorbate's atoms vibrate harmonically on a rigid slab, with imaginary modes and those under 50 cm⁻¹ raised to that, which understates the entropy of what is loosely bound.", "°C": [200, 300, 400], "rev-vdW-DF2_zero_point_change_on_adsorbing_eV": 0.01, "free_energy_of_adsorption_at_10_Pa_eV": {"rev-vdW-DF2": [-0.71, -0.45, -0.19], "r²SCAN+rVV10": [-0.97, -0.71, -0.45], "optB88-vdW": [-0.71, -0.45, -0.19], "RPBE": [0.14, 0.4, 0.65]}, "log10_rate_constant_per_s": {"rev-vdW-DF2": [-3.6, -0.1, 2.4], "r²SCAN+rVV10": [-6.4, -2.3, 0.5], "optB88-vdW": [-3.7, -0.1, 2.4], "RPBE": [5.4, 7.4, 8.7], "range": [11.8, 9.7, 8.2], "range_without_RPBE": [2.8, 2.2, 1.9]}}, "in_rev-vdW-DF2": {"bonded": "Al to 2 Al and 1 Co; Cl to 1 Co; F to 1 Al", "bonds_to_the_slab_Å": {"Al1–Co(s)": [2.35], "Al1–Al(s)": [2.76, 3.11], "Cl2–Co(s)": [2.38], "F3–Al(s)": [1.93]}, "own_bonds_Å": {"Al1–Cl2": 2.31, "Al1–F3": 1.81, "Al1–F4": 1.66}, "bader_charge_e": -0.25, "bader_charges_e": {"Al1": 2.27, "Cl2": -0.7, "F3": -0.94, "F4": -0.87}, "work_function_eV": {"clean": 5.0, "with_it": 5.79}, "d_band_centre_of_the_bonded_atoms_when_clean_eV": -0.72, "largest_move_of_a_slab_atom_Å": 0.18, "wavenumbers_cm-1": "49 74 87 126 174 185 206 229 308 332 506 812", "poses_and_their_eV_above_it_on_the_structures_mesh": [["Al to 2 Al and 1 Co; Cl to 1 Co; F to 1 Al", 0.0], ["Al to 2 Al and 1 Co; F to 1 Al (×2)", 0.11], ["Al to 2 Al and 1 Co; Cl to 1 Co; F to 1 Al", 0.15], ["Al to 2 Al and 1 Co; Cl to 1 Co", 0.24], ["Al to 2 Al and 2 Co; F to 1 Co; F to 1 Al", 0.31]], "structure_Å": "Al1 0.00 0.00 2.03; Cl2 0.76 2.17 2.24; F3 1.70 -0.64 2.06; F4 -0.80 -0.36 3.44; Al(s) -1.44 1.80 -0.06; Al(s) 1.95 -0.57 0.15; Co(s) -0.58 -0.50 -0.19; Co(s) 1.08 1.82 -0.09"}, "run_times": ["a search for a fragment's poses with the learned potential PET-MAD (68 atoms): 529 s on 16 vCPUs (Intel Xeon).", "relaxations with a learned potential, and not DFT (68 atoms): 17 s on one shared H100.", "rev-vdW-DF2 relaxation of a slab, 6 runs (64 to 68 atoms): 17 to 376 s each on 16 vCPUs (AMD EPYC, Intel Xeon).", "rev-vdW-DF2 single point on a slab, with a search for lower electronic states, 3 runs (64 to 68 atoms): 11 to 250 s each on 16 vCPUs (AMD EPYC).", "r²SCAN+rVV10 single point on a slab, with a search for lower electronic states, 2 runs (64 to 68 atoms): 62 to 74 s each on 16 vCPUs (AMD EPYC).", "optB88-vdW single point on a slab, with a search for lower electronic states, 2 runs (64 to 68 atoms): 23 to 24 s each on 16 vCPUs (AMD EPYC).", "RPBE single point on a slab, with a search for lower electronic states, 2 runs (64 to 68 atoms): 15 to 21 s each on 16 vCPUs (AMD EPYC).", "rev-vdW-DF2 force constants of an adsorbate by finite differences in the DFT code (68 atoms): 165 s on 16 vCPUs (AMD EPYC)."]}